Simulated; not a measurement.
{"formula": "RbSn2(PO4)3", "space_group": "R-3", "property": "point defect", "of": {"defect": "Ni on Sn's site", "site": ["Sn", "6c", 0, 0, 0.1493]}, "method": {"name": "DD-RSH-CAM supercell at one k-point, with the atoms held where r²SCAN left them after a search in PBEsol, and corrected for its size", "program": "VASP 6.6.1, with our DFT code for the band gap and the permittivities, and pydefect 0.10.1 for the correction", "known_error": "Only four levels of V to Ni in semiconductors were checked, which were 0.5 eV from measured ones on average and up to 1.2."}, "notes": ["Only the nearest neighbours are listed, so longer bonds may be left out.", "The remaining notes are on the crystal's structure and ground state.", "The gap in r²SCAN is typically 20 to 30% too narrow, by our tests."], "caution": "Some of these results are doubtful; see the notes after them.", "structure": {"cell": {"a": 8.332, "c": 24.115}, "sites": [["Rb", "3a", 0, 0, 0], ["Rb", "3b", 0, 0, 0.5], ["Sn", "6c", 0, 0, 0.1493], ["Sn", "6c", 0, 0, 0.3443], ["P", "18f", 0.0017, 0.2894, 0.2505], ["O", "18f", 0.0299, 0.8265, 0.0955], ["O", "18f", 0.0392, 0.2174, 0.1965], ["O", "18f", 0.0743, 0.8557, 0.3964], ["O", "18f", 0.0896, 0.8593, 0.7042]], "relaxed_in": "r²SCAN", "starting_structure": "a measured one from the Crystallography Open Database"}, "values": {"host_band_gap_eV": 8.32, "stable_charges": null, "transition_levels": [{"charges": "+3/+2", "above_valence_band_eV": null, "below_conduction_band_eV": null}, {"charges": "+2/-1", "above_valence_band_eV": null, "below_conduction_band_eV": null}, {"charges": "-1/-2", "above_valence_band_eV": 3.93, "below_conduction_band_eV": 4.39}, {"charges": "-2/-4", "above_valence_band_eV": 7.88, "below_conduction_band_eV": 0.43}]}, "ground_state": {"method": "r²SCAN", "program": "our DFT code", "energy_above_hull_meV_per_atom": 0, "magnetic_order": "none"}, "notes_on_the_results": {"notes": ["Charges from +4 to −4 were calculated, in a supercell of 108 atoms whose images lie 9.4 Å apart. There, at one mean-value k-point, away from Γ, VASP relaxed 49 defect structures with PBEsol, and then, with r²SCAN, the best at each charge that the defect held. A relaxation stops, often at its first step in the second functional, once it is predicted to gain under 4 meV more in the first or 8 meV in the second, and that gain is counted. One that runs out of steps may have up to 50 meV left. The size correction (after Kumagai and Oba) uses a static permittivity of 6.7. Of two sites it is on the one that is lowest at a charge of −2, by 0.03 eV in PBEsol. Its other charges were started only there, and on another site its levels may differ.", "VASP then ran DD-RSH-CAM on eight of the defect's structures and on the perfect cell, with the atoms held. Those are the states that were stable in r²SCAN or might become so, with any other spin that lay lowest in PBEsol but that neither of the two could hold, and the hybrid hasn't tested any other charge. The valence-band top is the perfect cell's highest level, moved by r²SCAN's step from its k-point to the true top, and the gap of 8.3 eV is DD-RSH-CAM's by our DFT code. These values leave out spin–orbit coupling, which hardly changes the ground state's gap. DD-RSH-CAM's share of exact exchange falls from 100% at short range to 36% at long range, which is the inverse of the crystal's electronic permittivity, and is half way between at 0.3 Å.", "The study in r²SCAN has these doubts. At a charge of +2, but for the move of the valence-band top to HSE06's, holes are bound hardly more deeply than in the perfect crystal, if at all, and may lie on the host. So that charge isn't counted. At a charge of +1, but for the move of the valence-band top to HSE06's, holes are bound hardly more deeply than in the perfect crystal, if at all, and may lie on the host. So that charge isn't counted. Whether a charge more positive than 0 is stable isn't known, since that turns on an energy that this method can't give. The hybrid ran only on its structures, so a level beside a charge of +2 and +1 isn't settled here either.", "As the Fermi level rises through the gap, the defect's charge seems to go from +3 to +2, then −1, then −2, then −4. (+3/+2) isn't settled, and came out 1.81 eV above the valence-band top and 6.51 eV below the conduction-band bottom. (+2/−1) isn't settled: at a charge of 0, a further hole may well be held like the one before it, but this method can't show by how much. Whatever that state's energy, the charges +1 and −1 cross 1.80 eV above the valence-band top and 6.52 eV below the conduction-band bottom, so the acceptor level is at least that deep. The charge of +2 may not be stable at all, since the state at a charge of 0 may lie lower. (−1/−2) lies 3.93 eV above the valence-band top and 4.39 eV below the conduction-band bottom. (−2/−4) lies 7.88 eV above the valence-band top and 0.43 eV below the conduction-band bottom. It takes more than one electron at once (negative U), and there the charge −3 lies 0.40 eV higher.", "Counting from the valence-band top, the study from r²SCAN's energies, in HSE06's gap of 5.7 eV, has (+2/+1) at 0.32 eV; (+1/0) at 0.71 eV; (0/−1) at 1.89 eV; (−1/−2) at 2.97 eV. That puts (+2/+1) 5.39 eV, (+1/0) 4.99 eV, (0/−1) 3.82 eV and (−1/−2) 2.73 eV below HSE06's conduction-band bottom. Not all of that study's levels are settled.", "At a charge of −2, with two unpaired electrons and 94% of the atoms' spin on one Ni, it has 6 O at 2.03 to 2.08 Å, where Sn had 6 O at 2.02 to 2.05 Å. At a charge of −1, with three unpaired electrons and 85% of the atoms' spin on one Ni, it has 6 O at 1.94 to 2.04 Å, where Sn had 6 O at 2.02 to 2.05 Å. At a charge of −4, with two unpaired electrons and 94% of the atoms' spin on one Ni, it has 6 O at 2.02 to 2.08 Å, where Sn had 6 O at 2.02 to 2.05 Å. At a charge of +2, with four unpaired electrons and 59% of the atoms' spin on one Ni and two O, it has 6 O at 1.87 to 2.12 Å, where Sn had 6 O at 2.02 to 2.05 Å. At a charge of +3, with three unpaired electrons and 55% of the atoms' spin on one Ni and one O, it has 5 O at 1.84 to 2.00 Å, where Sn had 6 O at 2.02 to 2.05 Å (of which 1 O is now 2.78 Å away), and lies 0.6 Å off the site, and one O atom has moved 1.6 Å off its site, and two O have formed a bond of 1.33 Å.", "At a charge of +1, DD-RSH-CAM leaves a force of 5.9 eV/Å, net of any in the perfect cell, on an atom of a localised state that misses being stable by 0.16 eV, so that state might gain up to some tenths of an eV by relaxing.", "At a charge of 0 at least one starting structure didn't settle, or rearranged the whole cell, and is left out. Where Ni has a partly filled d or f shell, its levels are less sure, since its structures and spins come from semilocal functionals, and a hybrid too can misplace such a shell.", "These further numbers aren't settled. By DD-RSH-CAM's own states, at +3, +2, +1, 0, −1, −2, −3 and −4, (0/−1) lies 0.43 eV inside the valence band, and (+2/−1) lies 1.88 eV above the valence-band top.", "In r²SCAN another spin lay about as low at a charge of +1 and −1. The hybrid may not have been run with that spin, so such a charge may be more stable than it seems here.", "In the study in r²SCAN, the last electron at a charge of −4 is bound hardly more deeply, if at all, than one that traps itself in the perfect crystal, which gains 0.64 eV with its self-interaction avoided. So it may belong or pass to the host, and that charge may not be stable. In our tests on nine oxides of Zn, Cd or main-group metals, DD-RSH-CAM's gap was always wider than the measured one, by 0.7 eV on average. So this gap may be too wide, and levels may lie nearer one edge or both than is given."]}, "run_times": {"this_property": ["Our DFT code, r²SCAN DFPT permittivity and Born charges with their ground state (36 atoms, 25 k-points, further k-points of its own for the field's response): 18 s on 16 vCPUs (AMD EPYC).", "Our DFT code, RPA@r²SCAN dielectric matrix at one q-point with its ground state (36 atoms, 1 k-point, 2,016 empty bands, 150 eV screening cutoff): 42 s on 16 vCPUs (AMD EPYC).", "Our DFT code, DD-RSH-CAM single point (36 atoms, 16 k-points): 67 s on 16 vCPUs (AMD EPYC).", "Our DFT code, r²SCAN single point (36 atoms, 25 k-points): 11 s on 4 vCPUs (AMD EPYC).", "Our DFT code, HSE06 single point (36 atoms, 16 k-points): 59 s on 16 vCPUs (AMD EPYC).", "Our DFT code, r²SCAN single point with band energies (36 atoms, 50 k-points, bands at 4 k-points): 9 s on 16 vCPUs (AMD EPYC).", "Our DFT code, r²SCAN DFPT Γ-point phonons, permittivity and Born charges with their ground state (36 atoms, 25 k-points, further k-points of its own for the field's response): 83 s on 16 vCPUs (AMD EPYC).", "pydefect, finite-size charge corrections, 64 runs: 2 to 4 s each on 4 vCPUs, summing to 2.9 min.", "Its runs, timed or not, include those on the perfect crystal, and the semilocal search for the defect's structures."]}}